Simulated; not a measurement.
{"formula": "GaN", "space_group": "F-43m", "property": "relaxed structure and ground state", "method": {"name": "vdW-DF3-opt2", "program": "VASP 6.6.1", "in_general": "The crystal is relaxed with density functional theory in VASP, a plane-wave PAW code, using vdW-DF3-opt2, a nonlocal van der Waals functional, with spin. DFT starts from a learned potential's guess (PET-MAD or PET-OMat) where that lies near the starting structure, and from the starting structure too where the guess goes far. A few collinear magnetic orders are tried wherever a moment survives, and the relaxation keeps the starting symmetry unless such an order lowers it. All this is at 0 K, for perfectly ordered crystals, without zero-point energy, spin–orbit coupling or a Hubbard U. VASP gives the energies, forces and stresses, and our own optimiser moves the atoms and the cell, with the stress corrected for the finite cutoff."}, "structure": {"cell": {"a": 4.526}, "sites": [["Ga", "4a", 0, 0, 0], ["N", "4c", 0.25, 0.25, 0.25]], "relaxed_in": "vdW-DF3-opt2", "starting_structure": "a calculated one from the Open Quantum Materials Database", "before_relaxation": {"space_group": "F-43m", "cell": {"a": 4.516}, "sites": [["Ga", "4a", 0, 0, 0], ["N", "4c", 0.25, 0.25, 0.25]]}}, "values": {"volume_Å3_per_atom": 11.59, "density_g_per_cm3": 6.0, "formation_energy_eV_per_atom": -0.586, "band_gap_eV": 1.63, "least_direct_gap_eV": 1.63, "magnetic_order": "none"}, "notes_on_the_results": {"notes": ["Relaxed GaN: space group F-43m, 2 atoms in the primitive cell, 11.59 Å³ per atom, 6.00 g/cm³", "Neighbours: Ga has 4 N at 1.96 Å [GaN₄ tetrahedron]. N has 4 Ga at 1.96 Å. The shortest Ga–Ga distance is 3.20 Å.", "Formation energy: −0.586 eV per atom, from α-Ga (space group Cmce) and N₂ molecules.", "Magnetism: no moments survive from a start with parallel spins.", "Band gap (vdW-DF3-opt2): 1.63 eV, direct, at Γ."]}, "run_times": {"this_calculation": ["VASP, vdW-DF3-opt2 single point, 2 runs (2 atoms): 10 s (6×6×6 k-mesh, spin-polarised, light settings) and 11 s (9×9×9 k-mesh) on 16 vCPUs.", "The learned potential PET-OMat, finite-difference Hessian to precondition DFT's relaxation (2 atoms): 9 s on 4 vCPUs (AMD EPYC).", "VASP, vdW-DF3-opt2 relaxation (2 atoms, 6×6×6 k-mesh, 3 steps): 17 s on 16 vCPUs (AMD EPYC).", "VASP, vdW-DF3-opt2 single point with band energies (2 atoms, 7×7×7 k-mesh, bands at 98 k-points): 38 s on 16 vCPUs (AMD EPYC).", "Together these used 21 vCPU-minutes."]}}